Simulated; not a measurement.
{"material": "amorphous Mg₃₅Si₃₀B₂₇Al₈ oxide", "nominal_atomic_percent": {"Al": 3.23, "B": 10.91, "Mg": 14.14, "O": 59.6, "Si": 12.12}, "how_its_cells_were_made": "The learned potential PET-MAD-S 1.6 cooled 6 melts of about 99 atoms (starting temperature 3900 to 4200 K) at 110 to 120 K/ps, with its pressure corrected to DFT's, to 45% of their starting temperature, and then to 300 K in a few ps. VASP, in r²SCAN+rVV10 without spin, then relaxed each glass's atoms and volume at 0 K. Springs kept the hot anions from pairing. So fast a quench leaves more disorder than a real glass has, and the composition may really crystallise or unmix.", "cell": "Number 5 of 6. One cell's values scatter about the glass's.", "atoms_in_the_cell": {"Al": 3, "B": 11, "Mg": 14, "O": 59, "Si": 12}, "structure": {"method": "A learned potential's quench, last relaxed in r²SCAN+rVV10 by our DFT code.", "cubic_cell_side_angstrom": 10.512, "positions_angstrom": {"Al": [[9.15, 5.69, 8.05], [1.07, 3.3, 8.84], [7.61, 8.39, 0.94]], "B": [[6.17, 2.28, 6.63], [9.36, 10.06, 6.21], [4.4, 3.54, 2.54], [6.63, 8.74, 8.56], [2.14, 8.71, 9.15], [3.08, 7.27, 7.43], [4.25, 2.49, 9.2], [2.01, 2.97, 6.2], [9.96, 4.48, 1.75], [8.26, 0.57, 4.05], [0.43, 4.92, 6.47]], "Mg": [[9.55, 8.97, 9.31], [2.6, 0.94, 2.64], [1.5, 6.28, 0.09], [8.05, 3.28, 8.68], [6.33, 0.69, 9.39], [0.03, 7.86, 6.78], [6.53, 10.2, 5.89], [4.71, 1.93, 4.38], [0.71, 8.88, 1.15], [7.08, 2.44, 1.68], [7.08, 7.24, 3.64], [1.79, 3.95, 3.75], [9.72, 5.73, 4.11], [3.47, 1.07, 7.05]], "O": [[4.02, 3.47, 8.21], [3.05, 2.58, 5.48], [5.59, 3.02, 2.89], [4.51, 5.55, 9.76], [6.73, 2.23, 7.84], [6.54, 8.23, 5.35], [2.24, 10.08, 8.97], [3.07, 10.18, 5.73], [3.07, 7.94, 4.1], [2.07, 4.74, 9.45], [1.21, 4.06, 5.7], [3.22, 5.87, 7.37], [4.42, 0.22, 3.13], [1.85, 2.11, 9.94], [6.47, 8.8, 2.31], [1.29, 5.96, 3.66], [6.29, 0.67, 1.24], [9.05, 10.17, 3.26], [10.3, 5.99, 5.96], [4.25, 7.87, 6.51], [7.74, 5.36, 4.45], [7.93, 1.74, 10.18], [7.09, 8.93, 9.83], [10.07, 9.12, 5.37], [10.36, 3.86, 2.99], [7.38, 6.64, 1.19], [9.93, 2.85, 9.31], [1.88, 10.5, 1.07], [8.62, 1.93, 3.6], [5.82, 5.78, 6.13], [8.46, 0.37, 5.55], [6.82, 0.36, 3.9], [2.18, 7.38, 1.55], [10.41, 0.34, 9.91], [8.59, 4.28, 1.57], [9.58, 9.89, 7.49], [9.0, 7.48, 3.57], [9.94, 1.94, 1.35], [6.4, 9.85, 7.83], [0.19, 5.24, 1.0], [4.3, 4.76, 1.83], [4.41, 1.22, 8.87], [0.78, 8.63, 3.17], [4.45, 2.96, 10.49], [0.17, 4.66, 7.79], [9.45, 7.33, 8.24], [1.99, 7.84, 6.58], [6.5, 4.23, 0.43], [9.3, 8.71, 0.79], [8.4, 5.13, 9.56], [1.68, 2.41, 7.39], [6.4, 7.48, 8.01], [3.11, 7.85, 8.71], [3.23, 2.92, 2.88], [5.35, 1.27, 6.14], [0.94, 1.63, 3.56], [1.05, 8.18, 9.78], [6.36, 3.29, 5.67], [8.06, 4.68, 7.07]], "Si": [[5.9, 10.36, 2.57], [9.79, 8.85, 3.77], [1.9, 7.33, 3.11], [5.84, 7.34, 6.49], [9.53, 1.66, 10.33], [7.78, 5.26, 0.52], [10.1, 2.16, 2.95], [7.06, 4.76, 5.78], [4.9, 4.46, 0.37], [3.47, 4.94, 8.65], [1.57, 0.57, 10.11], [3.05, 8.64, 5.55]]}}, "density": {"method": "The volume that VASP's r²SCAN+rVV10 gave after the learned potential's quench.", "known_error": "It was 4% from the measured density (root mean square) in 45 oxide glasses and dense films.", "g_per_cm3": 2.6}, "thermal_conductivity": {"method": "Calculated by the harmonic theory of Allen and Feldman, in r²SCAN+rVV10 without spin, by our plane-wave PAW DFT code. That relaxed the cell's atoms again at its volume, to 0.003 eV/Å, and found its force constants by perturbation theory, at 500 eV and Γ. They were interpolated to 4×4×4 wavevectors, with the long-ranged forces of the Born charges. A mode's diffusivity sums its couplings to the others by the heat flux, and we gave that sum's delta function a Gaussian's standard deviation of 1.5 meV, which is four spacings of the lower half of the modes. The modes have Bose–Einstein statistics, and the structure is frozen at every temperature. Anharmonicity, the long free paths of sound waves, any electrons' heat and a film's interfaces are left out.", "known_error": "It usually reads low, and it failed its check on films. For about 55 bulk oxide glasses at room temperature, it gave a median 0.8 of the measured value, and 0.65 to 1.1 for eight in ten. About a quarter of those were measured as diffusivities, which we multiplied by our own heat capacities. For 19 oxide and nitride films the median was 0.8 too, but that range was 0.5 to 1.6, and it predicted the changes between one laboratory's films no better than assuming none. In–Zn and In–Ga–Zn oxides read 0.45 to 0.75, and no oxide of Hf or Zr could be checked. Other temperatures are nearly unchecked, and the cold values can be much lower still, as Si₃N₄'s was at 100 K.", "at_300_k_w_per_m_k": 0.964, "along_x_y_and_z_at_300_k_w_per_m_k": [0.9, 0.992, 1.0], "by_temperature_w_per_m_k": {"100 K": 0.488, "150 K": 0.684, "200 K": 0.813, "250 K": 0.901, "300 K": 0.964, "400 K": 1.04, "500 K": 1.09, "600 K": 1.12}}, "dielectric_response": {"method": "Perturbation theory in r²SCAN+rVV10 by our DFT code, on a shifted 2×2×2 mesh, with the ions' part from the harmonic modes at Γ. One soft mode can dominate that part in a cell.", "known_error": "These weren't themselves checked against measurements. In 356 oxide cells both constants were a median 2% above those of a method in VASP, whose static constant erred by about 25% against measured oxides. That one was 1.6 to 1.8 times too high for five of nine films with much La or Zr, and only 0.4 to 0.6 of the four highest measured constants, those of Nb₂O₅, SrTa₂O₆, LaLuO₃ and a bismuth borate.", "electronic_dielectric_constant": 2.48, "static_dielectric_constant": 8.11, "mean_born_charges_e": {"Al": 2.74, "B": 2.11, "Mg": 2.07, "O": -1.65, "Si": 3.07}}, "run_times": ["r²SCAN+rVV10 relaxation, perturbation theory with a field and Allen–Feldman sums in our DFT code (99 atoms): 381 s on 16 vCPUs (AMD EPYC)."]}